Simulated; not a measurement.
{"formula": "K2GeSe3", "space_group": "P-1", "property": "point defect", "of": {"defect": "Sb on Ge's site"}, "method": {"name": "DD-RSH-CAM supercell at one k-point, with the atoms held where r²SCAN+rVV10 left them after a search in PBEsol, and corrected for its size", "program": "VASP 6.6.1, with our DFT code for the band gap and the permittivities, and pydefect 0.10.1 for the correction", "known_error": "Seventeen donors' levels were 0.19 eV from measured ones on average, but the six deeper than 0.1 eV were 0.4 off and the worst 1.7."}, "notes": ["Charges from +1 to −1 were calculated, in a supercell of 48 atoms whose images lie 11.6 Å apart. There, at one mean-value k-point, away from Γ, VASP relaxed eleven defect structures with PBEsol, and then, with r²SCAN+rVV10, the best at each charge that the defect held. A relaxation stops, often at its first step in the second functional, once it is predicted to gain under 4 meV more in the first or 8 meV in the second, and that gain is counted. One that runs out of steps may have up to 50 meV left. The size correction (after Kumagai and Oba) uses a static permittivity of 6.7 to 8.1 by axis.", "Only the nearest neighbours are listed, so longer bonds may be left out.", "The remaining notes are on the crystal's structure and ground state.", "The gap in r²SCAN+rVV10 is typically 20 to 30% too narrow, by our tests."], "caution": "Some of these results are doubtful; see the notes after them.", "values": {"host_band_gap_eV": 3.64, "stable_charges": [1, 0, -1], "transition_levels": [{"charges": "+1/0", "above_valence_band_eV": 2.0, "below_conduction_band_eV": 1.64}, {"charges": "0/-1", "above_valence_band_eV": 2.16, "below_conduction_band_eV": 1.48}]}, "structure": {"cell": {"a": 6.811, "b": 7.371, "c": 8.497, "alpha": 74.47, "beta": 72.64, "gamma": 66.77}, "sites": [["K", "2i", 0.1004, 0.2023, 0.1176], ["K", "2i", 0.3563, 0.5368, 0.3146], ["Ge", "2i", 0.3594, 0.0596, 0.6872], ["Se", "2i", 0.1564, 0.3874, 0.716], ["Se", "2i", 0.2761, 0.9552, 0.4705], ["Se", "2i", 0.3708, 0.8132, 0.921]], "relaxed_in": "r²SCAN+rVV10", "starting_structure": "a calculated one from the Materials Project"}, "ground_state": {"method": "r²SCAN+rVV10", "program": "our DFT code", "energy_above_hull_meV_per_atom": 0, "magnetic_order": "none"}, "notes_on_the_results": {"notes": ["VASP then ran DD-RSH-CAM on three of the defect's structures and on the perfect cell, with the atoms held. Those are the states that were stable in r²SCAN or might become so, and the hybrid hasn't tested any other charge. The valence-band top is the perfect cell's highest level, moved by r²SCAN's step from its k-point to the true top, and the gap of 3.6 eV is DD-RSH-CAM's by our DFT code. DD-RSH-CAM's share of exact exchange falls from 100% at short range to 24% at long range, which is the inverse of the crystal's electronic permittivity, and is half way between at 0.4 Å.", "As the Fermi level rises through the gap, the defect's charge goes from +1 to 0, then −1. (+1/0) lies 2.00 eV above the valence-band top and 1.64 eV below the conduction-band bottom. (0/−1) lies 2.16 eV above the valence-band top and 1.48 eV below the conduction-band bottom.", "Counting from the valence-band top, the study from r²SCAN+rVV10's energies, in HSE06's gap of 2.7 eV, has (+1/0) at 1.09 eV; (0/−1) at 1.48 eV. That puts (+1/0) 1.58 eV and (0/−1) 1.18 eV below HSE06's conduction-band bottom.", "At a charge of +1, it has 4 Se at 2.43 to 2.56 Å, where Ge had 4 Se at 2.30 to 2.46 Å. At a charge of 0, with one unpaired electron and 91% of the atoms' spin on three Se and one Sb, it has 4 Se at 2.52 to 2.83 Å, where Ge had 4 Se at 2.30 to 2.46 Å, and lies 0.3 Å off the site. At a charge of −1, it has 3 Se at 2.56 to 2.66 Å, where Ge had 4 Se at 2.30 to 2.46 Å (of which 1 Se is now 3.17 Å away), and lies 0.7 Å off the site, and one Se atom has moved 0.8 Å away from the defect's site.", "At a charge of −1, DD-RSH-CAM leaves a force of 0.9 eV/Å, net of any in the perfect cell, on an atom, so that state might gain up to some tenths of an eV by relaxing.", "The charge 0 is stable by only 0.08 eV, which is within this method's error, so it may not be stable at all."]}, "run_times": {"this_property": ["Our DFT code, r²SCAN DFPT permittivity and Born charges with their ground state (12 atoms, 48 k-points, further k-points of its own for the field's response): 35 s on 16 vCPUs (Intel Xeon).", "Our DFT code, RPA@r²SCAN dielectric matrix at one q-point with its ground state (12 atoms, 2 k-points, 1,538 empty bands, 150 eV screening cutoff): 26 s on 16 vCPUs (AMD EPYC).", "Our DFT code, DD-RSH-CAM single point (12 atoms, 36 k-points): 96 s on 32 vCPUs (AMD EPYC).", "Our DFT code, DD-RSH-CAM's screened stand-in single point with band energies (12 atoms, 36 k-points, bands at 3 k-points): 2.6 min on 32 vCPUs (Intel Xeon).", "Our DFT code, r²SCAN single point, 2 runs (12 atoms): 11 s (36 k-points) and 33 s (120 k-points) on 4 vCPUs (Intel Xeon 6975P-C).", "Our DFT code, r²SCAN single point with band energies, 2 runs (12 atoms): 13 s (60 k-points, bands at 4 k-points) and 25 s (36 k-points, bands at 106 k-points) on 4 vCPUs.", "Our DFT code, r²SCAN single point with band energies, 2 runs (12 atoms, 36 k-points): 9 s (bands at 45 k-points) and 24 s (bands at 53 k-points) on 16 vCPUs (AMD EPYC).", "Our DFT code, HSE06 single point with band energies (12 atoms, 36 k-points, bands at 3 k-points): 1.9 min on 32 vCPUs (AMD EPYC).", "Our DFT code, r²SCAN DFPT Γ-point phonons, permittivity and Born charges with their ground state (12 atoms, 48 k-points, further k-points of its own for the field's response): 46 s on 16 vCPUs (AMD EPYC).", "pydefect, finite-size charge corrections, 12 runs: 2 to 3 s each on 4 vCPUs (AMD EPYC), summing to 29 s.", "Its runs, timed or not, include those on the perfect crystal, and the semilocal search for the defect's structures."]}}